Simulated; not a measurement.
{"formula": "K", "space_group": "Cmcm", "property": "Bader charges", "method": {"name": "r²SCAN, with Bader's analysis of the density", "program": "our DFT code", "known_error": "In our tests on over 100 crystals, our DFT code's and VASP's mean charges of an element differed by 0.01 e in the median, and by about 0.3 e at most, in perchlorates, where our DFT code's match a calculation with all the electrons."}, "notes": ["A Bader charge is not an oxidation state: in a salt it's usually smaller, and in an alloy it also counts how the atoms share the space.", "Our own script averages the atoms' charges, and gives any maximum of the density on a bond between two like atoms of a non-metal or metalloid to those atoms.", "Electrons between the atoms, as in an electride, count as an atom's unless the density has a maximum there.", "The remaining notes are on the crystal's structure and ground state.", "The crystal's structure is within 0.1 Å of space group P6_3/mmc."], "caution": "Some of these results are doubtful; see the notes after them.", "values": {"mean_charges_e": {"K": null}, "mean_basin_volumes_Å3": {"K": 67.1}, "electrons_outside_the_atoms_per_formula_unit": null}, "structure": {"cell": {"a": 4.791, "b": 8.218, "c": 15.599}, "sites": [["K", "4a", 0, 0, 0], ["K", "4c", 0, 0.3381, 0.25]], "relaxed_in": "r²SCAN", "starting_structure": "a calculated one from the Materials Project"}, "ground_state": {"method": "r²SCAN", "program": "our DFT code", "energy_above_hull_meV_per_atom": 0, "magnetic_order": "none"}, "notes_on_the_results": {"notes": ["The density has maxima away from the nuclei, whose 0.15 electrons per formula unit belong to no atom.", "Some are so faint that a small change of the density could remove them. K has +0.15 e with them and about +0.00 without, so its charge is not settled.", "The basins leave out 13% of the cell, where the density is under 0.001 electrons per bohr³ or belongs to no atom.", "The remaining notes are on the crystal's structure and ground state.", "The crystal's relaxation began in space group Pnma with 8 atoms in the primitive cell, and ended within 0.03 Å of the higher symmetry of space group Cmcm."]}, "run_times": {"this_property": ["Our DFT code, r²SCAN single point with Bader charges (4 atoms, 720 k-points): 27 s on 4 vCPUs (Intel Xeon)."]}}